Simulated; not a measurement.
{"material": "Al₀.₀₆₂₅Ga₀.₉₃₇₅N/Al₀.₃₇₅Ga₀.₆₂₅N on GaN(0001)", "family": "junctions of wurtzite nitrides and oxides", "design": {"substrate": "GaN", "face": "0001", "first": "Al0.0625Ga0.9375N", "second": "Al0.375Ga0.625N"}, "junction": "Al₀.₀₆₂₅Ga₀.₉₃₇₅N/Al₀.₃₇₅Ga₀.₆₂₅N on GaN(0001)", "substrate": "GaN", "face": "0001", "method": "VASP. Each layer is strained to the substrate's lattice and relaxed in r²SCAN+rVV10. Its band edges are HSE06's, plus the shift that spin–orbit coupling gives the valence edge in r²SCAN. A superlattice of the two, relaxed in r²SCAN, lines them up. An alloy's conduction edge is the centre of its lowest unfolded valley.", "check_against_measurements": {"summary": "Against ten measured wurtzite junctions, all with GaN or ZnO as one side, changes in the barrier for holes were worse than predicting none. That comes from ScAlN on GaN, which missed a second-hand value (Jin et al., 2020, as quoted by Lonergan et al., 2026) by 0.79 eV. Our DFT code gives the same barrier within 0.01, and the cause is unchecked. Scandium was left out of these rules after that was seen. The other nine missed by 0.07 on average, where their measured barriers average only 0.11 and none is over 0.25, so they miss the bar too. Of four barriers for electrons, two came out at about half the measured value, and one at over twice it. Larger barriers are unchecked, and the gaps weren't scored.", "properties": {"barrier for electrons": {"bar": "missed, with only four measured junctions against the six needed, which were 0.18 eV off on barriers that average 0.33", "least_change_taken_as_resolved": "0.35 eV"}, "barrier for holes": {"bar": "missed, with an error in a change of 0.25 eV, or 0.09 without one junction with scandium, where predicting no change has 0.17 and the bar is half of that", "least_change_taken_as_resolved": "0.35 eV"}}, "failed": {"barrier for holes, counting one junction with scandium, which was then left out of the family": "an error in a change of 0.25 eV, against a bar of 0.09 and 0.17 for predicting no change"}}, "limits": "The atoms are at rest and the interfaces abrupt. Each layer is taken as coherent and uniform, whether or not it could be grown so. This method's gaps are mostly too small, by up to about 0.3 eV in cubic III–V compounds, 0.5 in cubic II–VI ones and 0.9 in ZnO, so it can close a narrow gap that is really open. On this polar face the layers' polarisation gives them fields. The barriers are the steps at the interfaces, without those. An alloy's small cell can split its top valence bands without any strain, which lifts its valence edge. The small cell also mixes the valleys, so the conduction edge can lie 0.3 eV above the cell's lowest level, and is then uncertain by about 0.1. The line-up is the mean over two cuts of the alloy's cell, of which the first is shown.", "definition": "A barrier is the step in energy that a carrier meets in passing from the first layer into the second, as the mean of the superlattice's two interfaces. For electrons it is the second layer's conduction edge less the first's, and for holes the first layer's valence edge less the second's.", "barriers_eV": {"HSE06": {"electrons": 0.343, "holes": 0.189}, "HSE06 with spin–orbit coupling": {"electrons": 0.343, "holes": 0.191}}, "alignment_as_calculated": "of type I, with both carriers in the first layer, though its smaller barrier is near enough to zero for the method's error to change the type", "fields_along_0001_in_the_superlattices_layers_MV_per_cm": [-1.3, 1.7], "first_layer": {"material": "Al0.0625Ga0.9375N", "cell": "one special quasirandom structure of 32 atoms", "unstrained_a_by_Vegards_law_A": 3.177, "mean_strain_in_plane_percent": 0.16, "strain_along_growth_axis_percent": -0.05, "mean_tensile_stress_in_plane_GPa": 0.8, "mean_bond_lengths_A": {"Al–N": 1.897, "Ga–N": 1.948}, "band_gap_eV": {"HSE06": 3.349, "HSE06 with spin–orbit coupling": 3.346}, "HSE06_valleys_above_conduction_edge_eV": {"Γ": [0.0], "U": [2.1, 2.1, 2.1], "K": [2.98], "M": [3.01, 3.01, 3.01]}, "r2SCAN_splitting_of_top_two_valence_bands_by_strain_and_the_cells_low_symmetry_eV": 0.004, "structure_before_relaxing": {"cell_A": [[6.364, 0.0, 0.0], [-3.182, 5.511, 0.0], [0.0, 0.0, 10.326]], "symbols": ["Al", "N", "Ga", "N", "Ga", "N", "Ga", "N", "Ga", "N", "Ga", "N", "Ga", "N", "Ga", "N", "Ga", "N", "Ga", "N", "Ga", "N", "Ga", "N", "Ga", "N", "Ga", "N", "Ga", "N", "Ga", "N"], "positions_A": [[0.0, 1.837, 1.291], [0.0, 1.837, 3.227], [1.591, 0.919, 3.872], [1.591, 0.919, 0.645], [0.0, 1.837, 6.454], [0.0, 1.837, 8.39], [1.591, 0.919, 9.035], [1.591, 0.919, 5.809], [-1.591, 4.593, 1.291], [-1.591, 4.593, 3.227], [0.0, 3.674, 3.872], [0.0, 3.674, 0.645], [-1.591, 4.593, 6.454], [-1.591, 4.593, 8.39], [0.0, 3.674, 9.035], [0.0, 3.674, 5.809], [3.182, 1.837, 1.291], [3.182, 1.837, 3.227], [4.773, 0.919, 3.872], [4.773, 0.919, 0.645], [3.182, 1.837, 6.454], [3.182, 1.837, 8.39], [4.773, 0.919, 9.035], [4.773, 0.919, 5.809], [1.591, 4.593, 1.291], [1.591, 4.593, 3.227], [3.182, 3.674, 3.872], [3.182, 3.674, 0.645], [1.591, 4.593, 6.454], [1.591, 4.593, 8.39], [3.182, 3.674, 9.035], [3.182, 3.674, 5.809]]}, "structure_after_relaxing": {"cell_A": [[6.364, 0.0, 0.0], [-3.182, 5.511, 0.0], [0.0, 0.0, 10.33]], "symbols": ["Al", "N", "Ga", "N", "Ga", "N", "Ga", "N", "Ga", "N", "Ga", "N", "Ga", "N", "Ga", "N", "Ga", "N", "Ga", "N", "Ga", "N", "Ga", "N", "Ga", "N", "Ga", "N", "Ga", "N", "Ga", "N"], "positions_A": [[-0.0, 1.837, 1.282], [-0.0, 1.837, 3.179], [1.585, 0.922, 3.859], [1.556, 0.939, 0.671], [0.0, 1.837, 6.452], [-0.0, 1.837, 8.399], [1.588, 0.92, 9.043], [1.589, 0.92, 5.811], [-1.59, 4.594, 1.284], [-1.591, 4.593, 3.234], [-0.0, 3.667, 3.859], [0.0, 3.634, 0.671], [-1.589, 4.594, 6.45], [-1.588, 4.594, 8.404], [-0.0, 3.671, 9.043], [-0.0, 3.672, 5.811], [3.182, 1.836, 1.284], [3.182, 1.837, 3.234], [4.779, 0.922, 3.859], [4.808, 0.939, 0.671], [3.182, 1.835, 6.45], [3.182, 1.834, 8.404], [4.776, 0.92, 9.043], [4.775, 0.92, 5.811], [1.59, 4.594, 1.284], [1.591, 4.593, 3.234], [3.182, 3.674, 3.868], [3.182, 3.674, 0.65], [1.589, 4.594, 6.45], [1.588, 4.594, 8.404], [3.182, 3.674, 9.033], [3.182, 3.674, 5.82]]}}, "second_layer": {"material": "Al0.375Ga0.625N", "cell": "one special quasirandom structure of 32 atoms", "unstrained_a_by_Vegards_law_A": 3.152, "mean_strain_in_plane_percent": 0.95, "strain_along_growth_axis_percent": -0.32, "mean_tensile_stress_in_plane_GPa": 4.6, "mean_bond_lengths_A": {"Al–N": 1.905, "Ga–N": 1.954}, "band_gap_eV": {"HSE06": 3.881, "HSE06 with spin–orbit coupling": 3.881}, "HSE06_valleys_above_conduction_edge_eV": {"Γ": [0.0], "U": [1.75, 1.75, 1.75], "K": [2.44], "M": [2.48, 2.48, 2.48]}, "r2SCAN_splitting_of_top_two_valence_bands_by_strain_and_the_cells_low_symmetry_eV": 0.099, "structure_before_relaxing": {"cell_A": [[6.364, 0.0, 0.0], [-3.182, 5.511, 0.0], [0.0, 0.0, 10.146]], "symbols": ["Al", "N", "Ga", "N", "Ga", "N", "Al", "N", "Ga", "N", "Al", "N", "Ga", "N", "Ga", "N", "Ga", "N", "Ga", "N", "Ga", "N", "Al", "N", "Ga", "N", "Ga", "N", "Al", "N", "Al", "N"], "positions_A": [[0.0, 1.837, 1.268], [0.0, 1.837, 3.171], [1.591, 0.919, 3.805], [1.591, 0.919, 0.634], [0.0, 1.837, 6.341], [0.0, 1.837, 8.244], [1.591, 0.919, 8.878], [1.591, 0.919, 5.707], [-1.591, 4.593, 1.268], [-1.591, 4.593, 3.171], [0.0, 3.674, 3.805], [0.0, 3.674, 0.634], [-1.591, 4.593, 6.341], [-1.591, 4.593, 8.244], [0.0, 3.674, 8.878], [0.0, 3.674, 5.707], [3.182, 1.837, 1.268], [3.182, 1.837, 3.171], [4.773, 0.919, 3.805], [4.773, 0.919, 0.634], [3.182, 1.837, 6.341], [3.182, 1.837, 8.244], [4.773, 0.919, 8.878], [4.773, 0.919, 5.707], [1.591, 4.593, 1.268], [1.591, 4.593, 3.171], [3.182, 3.674, 3.805], [3.182, 3.674, 0.634], [1.591, 4.593, 6.341], [1.591, 4.593, 8.244], [3.182, 3.674, 8.878], [3.182, 3.674, 5.707]]}, "structure_after_relaxing": {"cell_A": [[6.364, 0.0, 0.0], [-3.182, 5.511, 0.0], [0.0, 0.0, 10.171]], "symbols": ["Al", "N", "Ga", "N", "Ga", "N", "Al", "N", "Ga", "N", "Al", "N", "Ga", "N", "Ga", "N", "Ga", "N", "Ga", "N", "Ga", "N", "Al", "N", "Ga", "N", "Ga", "N", "Al", "N", "Al", "N"], "positions_A": [[-0.002, 1.834, 1.246], [-0.004, 1.877, 3.152], [1.586, 0.923, 3.79], [1.552, 0.937, 0.621], [-0.001, 1.841, 6.356], [0.001, 1.798, 8.308], [1.588, 0.919, 8.894], [1.592, 0.921, 5.737], [-1.595, 4.593, 1.25], [-1.559, 4.571, 3.209], [0.002, 3.669, 3.798], [0.002, 3.635, 0.662], [-1.585, 4.591, 6.354], [-1.621, 4.614, 8.312], [0.005, 3.674, 8.888], [0.036, 3.692, 5.708], [3.184, 1.838, 1.224], [3.185, 1.839, 3.176], [4.777, 0.92, 3.801], [4.812, 0.934, 0.611], [3.184, 1.835, 6.376], [3.182, 1.834, 8.344], [4.777, 0.913, 8.883], [4.772, 0.88, 5.758], [1.593, 4.595, 1.251], [1.557, 4.574, 3.203], [3.179, 3.675, 3.812], [3.179, 3.68, 0.59], [1.587, 4.592, 6.354], [1.622, 4.614, 8.257], [3.177, 3.679, 8.87], [3.148, 3.691, 5.768]]}}, "superlattice_before_relaxing": {"cell_A": [[6.364, 0.0, 0.0], [-3.182, 5.511, 0.0], [0.0, 0.0, 30.752]], "symbols": ["Al", "N", "Ga", "N", "Ga", "N", "Ga", "N", "Ga", "N", "Ga", "N", "Ga", "N", "Ga", "N", "Ga", "N", "Ga", "N", "Ga", "N", "Ga", "N", "Ga", "N", "Ga", "N", "Ga", "N", "Ga", "N", "Al", "N", "Ga", "N", "Ga", "N", "Ga", "N", "Ga", "N", "Ga", "N", "Ga", "N", "Ga", "N", "Al", "N", "Ga", "N", "Ga", "N", "Al", "N", "Ga", "N", "Al", "N", "Ga", "N", "Ga", "N", "Ga", "N", "Ga", "N", "Ga", "N", "Al", "N", "Ga", "N", "Ga", "N", "Al", "N", "Al", "N", "Al", "N", "Ga", "N", "Ga", "N", "Al", "N", "Ga", "N", "Ga", "N", "Ga", "N", "Ga", "N"], "positions_A": [[-0.0, 1.837, 1.282], [-0.0, 1.837, 3.179], [1.585, 0.922, 3.859], [1.556, 0.939, 0.671], [0.0, 1.837, 6.452], [-0.0, 1.837, 8.399], [1.588, 0.92, 9.043], [1.589, 0.92, 5.811], [-1.59, 4.594, 1.284], [-1.591, 4.593, 3.234], [-0.0, 3.667, 3.859], [-0.0, 3.634, 0.671], [-1.589, 4.594, 6.45], [-1.588, 4.594, 8.404], [-0.0, 3.671, 9.043], [-0.0, 3.672, 5.811], [3.182, 1.836, 1.284], [3.182, 1.837, 3.234], [4.779, 0.922, 3.859], [4.808, 0.939, 0.671], [3.182, 1.835, 6.45], [3.182, 1.834, 8.404], [4.776, 0.92, 9.043], [4.775, 0.92, 5.811], [1.59, 4.594, 1.284], [1.591, 4.593, 3.234], [3.182, 3.674, 3.868], [3.182, 3.674, 0.65], [1.589, 4.594, 6.45], [1.588, 4.594, 8.404], [3.182, 3.674, 9.033], [3.182, 3.674, 5.82], [-0.0, 1.837, 11.612], [-0.0, 1.837, 13.509], [1.585, 0.922, 14.189], [1.556, 0.939, 11.001], [-1.59, 4.594, 11.615], [-1.591, 4.593, 13.565], [-0.0, 3.667, 14.189], [-0.0, 3.634, 11.001], [3.182, 1.836, 11.615], [3.182, 1.837, 13.565], [4.779, 0.922, 14.189], [4.808, 0.939, 11.001], [1.59, 4.594, 11.615], [1.591, 4.593, 13.565], [3.182, 3.674, 14.199], [3.182, 3.674, 10.98], [-0.002, 1.834, 16.742], [-0.004, 1.877, 18.648], [1.586, 0.923, 19.285], [1.552, 0.937, 16.117], [-0.001, 1.841, 21.852], [0.001, 1.798, 23.803], [1.588, 0.919, 24.39], [1.592, 0.921, 21.232], [-1.595, 4.593, 16.745], [-1.559, 4.571, 18.704], [0.002, 3.669, 19.293], [0.002, 3.635, 16.158], [-1.585, 4.591, 21.85], [-1.621, 4.614, 23.808], [0.005, 3.674, 24.383], [0.036, 3.692, 21.203], [3.184, 1.838, 16.72], [3.185, 1.839, 18.671], [4.777, 0.92, 19.297], [4.812, 0.934, 16.107], [3.184, 1.835, 21.872], [3.182, 1.834, 23.839], [4.777, 0.913, 24.378], [4.772, 0.88, 21.254], [1.593, 4.595, 16.747], [1.557, 4.574, 18.698], [3.179, 3.675, 19.308], [3.179, 3.68, 16.085], [1.587, 4.592, 21.849], [1.622, 4.614, 23.753], [3.177, 3.679, 24.365], [3.148, 3.691, 21.264], [-0.002, 1.834, 26.913], [-0.004, 1.877, 28.819], [1.586, 0.923, 29.456], [1.552, 0.937, 26.288], [-1.595, 4.593, 26.916], [-1.559, 4.571, 28.875], [0.002, 3.669, 29.464], [0.002, 3.635, 26.329], [3.184, 1.838, 26.891], [3.185, 1.839, 28.842], [4.777, 0.92, 29.468], [4.812, 0.934, 26.278], [1.593, 4.595, 26.918], [1.557, 4.574, 28.869], [3.179, 3.675, 29.479], [3.179, 3.68, 26.256]]}, "superlattice_after_relaxing": {"cell_A": [[6.364, 0.0, 0.0], [-3.182, 5.511, 0.0], [0.0, 0.0, 30.752]], "symbols": ["Al", "N", "Ga", "N", "Ga", "N", "Ga", "N", "Ga", "N", "Ga", "N", "Ga", "N", "Ga", "N", "Ga", "N", "Ga", "N", "Ga", "N", "Ga", "N", "Ga", "N", "Ga", "N", "Ga", "N", "Ga", "N", "Al", "N", "Ga", "N", "Ga", "N", "Ga", "N", "Ga", "N", "Ga", "N", "Ga", "N", "Ga", "N", "Al", "N", "Ga", "N", "Ga", "N", "Al", "N", "Ga", "N", "Al", "N", "Ga", "N", "Ga", "N", "Ga", "N", "Ga", "N", "Ga", "N", "Al", "N", "Ga", "N", "Ga", "N", "Al", "N", "Al", "N", "Al", "N", "Ga", "N", "Ga", "N", "Al", "N", "Ga", "N", "Ga", "N", "Ga", "N", "Ga", "N"], "positions_A": [[-0.001, 1.842, 1.271], [-0.001, 1.84, 3.168], [1.583, 0.921, 3.843], [1.553, 0.938, 0.671], [-0.001, 1.836, 6.44], [-0.001, 1.836, 8.39], [1.588, 0.92, 9.031], [1.587, 0.919, 5.799], [-1.583, 4.588, 1.269], [-1.589, 4.591, 3.221], [-0.001, 3.667, 3.849], [-0.001, 3.627, 0.614], [-1.591, 4.593, 6.438], [-1.589, 4.594, 8.396], [-0.001, 3.671, 9.031], [-0.001, 3.671, 5.803], [3.181, 1.833, 1.279], [3.181, 1.835, 3.228], [4.779, 0.921, 3.843], [4.809, 0.939, 0.673], [3.181, 1.835, 6.435], [3.181, 1.834, 8.393], [4.774, 0.92, 9.031], [4.775, 0.919, 5.799], [1.581, 4.588, 1.268], [1.587, 4.591, 3.221], [3.181, 3.674, 3.851], [3.181, 3.672, 0.659], [1.589, 4.593, 6.438], [1.588, 4.594, 8.396], [3.181, 3.673, 9.023], [3.181, 3.674, 5.807], [-0.0, 1.836, 11.597], [0.001, 1.836, 13.493], [1.58, 0.923, 14.186], [1.556, 0.939, 10.991], [-1.589, 4.595, 11.604], [-1.589, 4.595, 13.559], [-0.0, 3.662, 14.178], [-0.0, 3.634, 10.992], [3.182, 1.834, 11.608], [3.182, 1.834, 13.564], [4.785, 0.924, 14.184], [4.807, 0.939, 10.991], [1.589, 4.594, 11.604], [1.589, 4.594, 13.559], [3.182, 3.676, 14.183], [3.182, 3.673, 10.975], [-0.001, 1.841, 16.762], [-0.002, 1.882, 18.664], [1.586, 0.923, 19.302], [1.551, 0.939, 16.151], [0.0, 1.842, 21.867], [0.001, 1.799, 23.813], [1.589, 0.921, 24.398], [1.592, 0.922, 21.246], [-1.585, 4.589, 16.759], [-1.554, 4.571, 18.717], [0.004, 3.671, 19.315], [0.0, 3.628, 16.137], [-1.585, 4.592, 21.866], [-1.621, 4.615, 23.818], [0.007, 3.676, 24.392], [0.037, 3.693, 21.219], [3.184, 1.836, 16.748], [3.185, 1.839, 18.694], [4.779, 0.92, 19.314], [4.814, 0.939, 16.147], [3.184, 1.837, 21.884], [3.182, 1.835, 23.846], [4.777, 0.914, 24.388], [4.774, 0.881, 21.267], [1.586, 4.591, 16.755], [1.555, 4.574, 18.708], [3.179, 3.678, 19.322], [3.183, 3.677, 16.132], [1.588, 4.593, 21.863], [1.623, 4.616, 23.761], [3.177, 3.68, 24.377], [3.148, 3.693, 21.275], [-0.001, 1.835, 26.912], [-0.001, 1.877, 28.808], [1.58, 0.924, 29.468], [1.553, 0.939, 26.288], [-1.593, 4.597, 26.919], [-1.556, 4.575, 28.873], [-0.001, 3.663, 29.463], [0.002, 3.637, 26.332], [3.183, 1.837, 26.899], [3.182, 1.835, 28.846], [4.782, 0.925, 29.471], [4.811, 0.936, 26.282], [1.592, 4.598, 26.926], [1.555, 4.576, 28.877], [3.182, 3.675, 29.47], [3.178, 3.681, 26.264]]}, "run_times": ["r²SCAN+rVV10 relaxation of a strained layer in VASP, 2 runs (32 atoms): 1,183 to 1,335 s each on 16 vCPUs (AMD EPYC, Intel Xeon).", "r²SCAN and HSE06 levels of a strained layer in VASP, 2 runs (32 atoms): 1,514 to 3,605 s each on 16 vCPUs (AMD EPYC, Intel Xeon).", "r²SCAN levels of a strained layer, without and with spin–orbit coupling, in VASP, 2 runs (32 atoms): 858 to 864 s each on 16 vCPUs (AMD EPYC, Intel Xeon).", "r²SCAN relaxation of the superlattice in VASP, 2 runs (96 atoms): 1,298 to 1,652 s each on 60 vCPUs (Intel Xeon)."]}